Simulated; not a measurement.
{"formula": "Ni6RhPd", "space_group": "P4/mmm", "property": "orbital make-up of the electronic states", "method": {"name": "r²SCAN, with Löwdin's projections of the states", "program": "our DFT code", "known_error": "In our tests on 61 crystals, our DFT code and VASP agreed within 0.05 eV on a centre and 1 point on a share nine times in ten, but another choice of orbitals often changes a share by 10 to 60% of itself, and typically moves a centre by 0.1 eV, or by 0.3 for an early metal's d and 0.7 for a metal's p."}, "notes": ["Our DFT code projects the states on free atoms' orbitals, made orthogonal by Löwdin's method, and our own script averages over energy, so counts and shares are approximate.", "A shell's centre is the mean energy of the middle 80% of its filled states, over all its element's atoms, and its marks are the means around their 10% and 90% points. Its count includes its share of the bonds, so a formally empty shell has one too.", "Energies are from the Fermi level, and states are counted down to −12 eV. A shell may have gaps between its marks, so its centre is a mean and needn't be a level. Weight in a distant band can pull a mark far out, and the centre too.", "Densities of states are of both spins, and are converged to about 5%, except beside narrow peaks and in dips. Those at the Fermi level are averaged over about 0.1 eV, so beside a steep edge they take in its tail.", "The rest of the states lies in shells that aren't named, such as most elements' outer s, or in no orbital, as between the atoms. Most metals' empty p shells aren't projected on, so their neighbours' counts and shares take in part of that weight.", "The remaining notes are on the crystal's structure and ground state.", "r²SCAN can give a metal moments that are too large, or that the real one lacks, and can choose the wrong order."], "caution": "The crystal's structure or ground state is in some doubt; see the notes after the results.", "values": {"filled_shells": {"Ni 3d": {"electrons_per_atom": 8.8, "centre_eV": -2.26, "lower_mark_eV": -4.3, "upper_mark_eV": -0.7}, "Rh 4d": {"electrons_per_atom": 8.4, "centre_eV": -3.14, "lower_mark_eV": -5.3, "upper_mark_eV": -0.7}, "Pd 4d": {"electrons_per_atom": 9.3, "centre_eV": -3.61, "lower_mark_eV": -5.4, "upper_mark_eV": -1.1}}, "states_at_the_fermi_level_per_eV_per_atom": 1.07, "mean_states_per_eV_per_atom_in_ranges_from_the_fermi_level": {"−1.5 to 0 eV": 1.71, "−0.3 to 0 eV": 1.02, "0 to 0.3 eV": 1.24, "0 to 1.5 eV": 0.7}, "shares_at_the_fermi_level_percent": {"Ni 3d": 77, "Rh 4d": 8, "Pd 4d": 6, "the rest": 9}, "states_at_the_fermi_level_per_eV_per_atom_of_its_element": {"Ni 3d": 1.09, "Rh 4d": 0.72, "Pd 4d": 0.53}}, "structure": {"cell": {"a": 3.599, "c": 7.198}, "sites": [["Ni", "1a", 0, 0, 0], ["Ni", "1b", 0, 0, 0.5], ["Ni", "4i", 0, 0.5, 0.2465], ["Rh", "1c", 0.5, 0.5, 0], ["Pd", "1d", 0.5, 0.5, 0.5]], "relaxed_in": "r²SCAN", "starting_structure": "a calculated one from the Alexandria database"}, "ground_state": {"method": "r²SCAN", "program": "our DFT code", "energy_above_hull_meV_per_atom": 22, "magnetic_order": "ferromagnetic"}, "notes_on_the_results": {"notes": ["Within 1.5 eV of the Fermi level the density of states, per eV and atom and averaged over about 0.1 eV, is highest (2.75) at −1.35 eV. Within 1.5 eV of the Fermi level it is lowest (0.26) at the upper end of that range.", "The remaining notes are on the crystal's structure and ground state.", "The ground state leaves out spin–orbit coupling, which is strong on Rh, and can change or remove the moments, and with them the order and any gap."]}, "run_times": {"this_property": ["Our DFT code, r²SCAN single point with density of states (8 atoms, 500 k-points, 2,916-point k-mesh for the density of states, spin-polarised): 46 s on 16 vCPUs (AMD EPYC)."]}}